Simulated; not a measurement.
{"formula": "InCl3", "space_group": "C2/m", "property": "formation and cohesive energy", "units": {"formation energy": "eV per atom", "cohesive energy": "eV per atom"}, "notes": ["These energies are for 0 K, without zero-point motion, and without spin–orbit coupling unless their method names it.", "The starting structure is a calculated one from the Materials Cloud three-dimensional crystals database, as copied in the data set Massive Atomic Diversity, with 8 atoms in the primitive cell.", "A method without structure_from relaxed the crystal itself. Its time sums all of its runs on this crystal, with any search of magnetic orders. A method with structure_from starts from that ground state, whose runs its time leaves out, and so does one with relaxed_again_from, which then relaxes the crystal by its own method. Runs on elements and free atoms, which many crystals share, are mostly left out too. Machines differ, so like runs' times can differ severalfold. K-points are counted before symmetry."], "notes_on_several_methods": [{"methods": ["PBE+D3", "revPBE+D3", "rVV10", "r²SCAN+D3", "r²SCAN+D4", "HSE06+D3"], "note": "Its formation energy is from fcc In (space group Fm-3m, not its usual form) and Cl₂ molecules."}], "caution": "Some of these results are doubtful; see the notes after them.", "calculated": {"learned potentials": [{"method": "MACE-MPA-0 (a learned potential that was trained on PBE), at its own relaxed structure and not DFT's", "program": "UPET 0.3.1; MACE 0.3.16; ASE 3.30", "values": {"formation energy": -1.104}, "vCPU_hours": 0.31, "longest_run": "The learned potentials MACE-MPA-0, PET-MAD, PET-OMat and PET-OMATPES, relaxation in each (40 atoms): 99 s on 4 vCPUs (Intel Xeon)", "time_is_shared_with": ["PET-MAD", "PET-OMATPES", "PET-OMat"]}, {"method": "PET-MAD (a learned potential that was trained on r²SCAN), at its own relaxed structure and not DFT's", "program": "UPET 0.3.1; MACE 0.3.16; ASE 3.30", "values": {"formation energy": -1.4}, "vCPU_hours": 0.31, "longest_run": "The learned potentials MACE-MPA-0, PET-MAD, PET-OMat and PET-OMATPES, relaxation in each (40 atoms): 99 s on 4 vCPUs (Intel Xeon)", "time_is_shared_with": ["PET-OMATPES", "PET-OMat", "MACE-MPA-0"]}, {"method": "PET-OMat (a learned potential that was trained on PBE), at its own relaxed structure and not DFT's", "program": "UPET 0.3.1; MACE 0.3.16; ASE 3.30", "values": {"formation energy": -1.108}, "vCPU_hours": 0.31, "longest_run": "The learned potentials MACE-MPA-0, PET-MAD, PET-OMat and PET-OMATPES, relaxation in each (40 atoms): 99 s on 4 vCPUs (Intel Xeon)", "time_is_shared_with": ["PET-MAD", "PET-OMATPES", "MACE-MPA-0"]}, {"method": "PET-OMATPES (a learned potential that was trained on r²SCAN), at its own relaxed structure and not DFT's", "program": "UPET 0.3.1; MACE 0.3.16; ASE 3.30", "values": {"formation energy": -1.385}, "vCPU_hours": 0.31, "longest_run": "The learned potentials MACE-MPA-0, PET-MAD, PET-OMat and PET-OMATPES, relaxation in each (40 atoms): 99 s on 4 vCPUs (Intel Xeon)", "time_is_shared_with": ["PET-MAD", "PET-OMat", "MACE-MPA-0"]}], "the local density approximation": [{"method": "LDA", "program": "our DFT code", "notes": ["Its PAW files were made for PBE, and in tests two programs' LDA formation energies typically differed by 0.01 eV per atom, and by 0.02 in oxides."], "values": {"formation energy": -1.313}, "vCPU_hours": 0.074, "longest_run": "Our DFT code, LDA single point with band energies (8 atoms, 60 k-points, bands at 106 k-points): 13 s on 4 vCPUs (Intel Xeon)"}], "GGAs": [{"method": "BLYP", "program": "our DFT code", "caution": "Some of these results are doubtful; see the notes after them.", "values": {"formation energy": -1.124}, "vCPU_hours": 0.13, "longest_run": "Our DFT code, BLYP relaxation (8 atoms, 36 k-points, 29 steps): 37 s on 4 vCPUs (Intel Xeon)", "notes_on_the_results": {"notes": ["Its relaxation moved far from the starting structure, so its bonding may differ from the real crystal's."]}}, {"method": "PBE", "program": "VASP 6.6.1", "values": {"formation energy": -1.149}}, {"method": "PBE", "program": "our DFT code", "values": {"formation energy": -1.157}, "vCPU_hours": 0.073, "longest_run": "Our DFT code, PBE relaxation (8 atoms, 36 k-points, 9 steps): 12 s on 4 vCPUs (Intel Xeon)"}, {"method": "PBEsol", "program": "our DFT code", "values": {"formation energy": -1.187}, "vCPU_hours": 0.073, "longest_run": "Our DFT code, PBEsol single point with band energies (8 atoms, 36 k-points, bands at 97 k-points): 12 s on 4 vCPUs (Intel Xeon)"}, {"method": "PBEsol", "program": "VASP 6.6.1", "values": {"formation energy": -1.18}}, {"method": "revPBE", "program": "our DFT code", "caution": "Some of these results are doubtful; see the notes after them.", "values": {"formation energy": -1.089}, "vCPU_hours": 0.099, "longest_run": "Our DFT code, revPBE relaxation (8 atoms, 36 k-points, 14 steps): 19 s on 4 vCPUs (Intel Xeon)", "notes_on_the_results": {"notes": ["Its relaxation moved far from the starting structure, so its bonding may differ from the real crystal's."]}}, {"method": "RPBE", "program": "our DFT code", "caution": "Some of these results are doubtful; see the notes after them.", "values": {"formation energy": -1.101}, "vCPU_hours": 0.096, "longest_run": "Our DFT code, RPBE single point with band energies (8 atoms, 32 k-points, bands at 76 k-points): 15 s on 4 vCPUs (Intel Xeon)"}], "GGAs with dispersion forces": [{"method": "BEEF-vdW", "program": "VASP 6.6.1", "values": {"formation energy": -1.246}}, {"method": "optB86b-vdW", "program": "VASP 6.6.1", "values": {"formation energy": -1.304}}, {"method": "optB88-vdW", "program": "VASP 6.6.1", "values": {"formation energy": -1.321}}, {"method": "PBE+D3", "program": "our DFT code", "values": {"formation energy": -1.249}, "vCPU_hours": 0.058, "longest_run": "Our DFT code, PBE+D3 relaxation (8 atoms, 36 k-points, 7 steps): 10 s on 4 vCPUs (Intel Xeon)"}, {"method": "rev-vdW-DF2", "program": "VASP 6.6.1", "values": {"formation energy": -1.264}}, {"method": "revPBE+D3", "program": "our DFT code", "values": {"formation energy": -1.253}, "vCPU_hours": 0.056, "longest_run": "Our DFT code, revPBE+D3 single point with band energies (8 atoms, 40 k-points, bands at 118 k-points): 10 s on 4 vCPUs (Intel Xeon)"}, {"method": "rVV10", "program": "VASP 6.6.1", "values": {"formation energy": -1.279}}, {"method": "vdW-DF-cx", "program": "VASP 6.6.1", "values": {"formation energy": -1.269}}, {"method": "vdW-DF2", "program": "VASP 6.6.1", "values": {"formation energy": -1.274}}, {"method": "vdW-DF3-opt2", "program": "VASP 6.6.1", "values": {"formation energy": -1.289}}, {"method": "BEEF-vdW, with its ensemble's spread", "program": "VASP 6.6.1", "relaxed_again_from": "r²SCAN+rVV10", "uncertainty_of_the_calculation": {"formation energy": 0.15}, "values": {"formation energy": -1.246}}], "meta-GGAs": [{"method": "LAK", "program": "VASP 6.6.1", "values": {"formation energy": -1.532}}, {"method": "MS2", "program": "VASP 6.6.1", "values": {"formation energy": -1.234}}, {"method": "revTPSS", "program": "VASP 6.6.1", "notes": ["In our tests this functional took one or more elements, which it isn't run on, to energies that seem too low by over 0.1 eV per atom. A compound could do the same."], "caution": "Some of these results are doubtful; see the notes after them.", "values": {"formation energy": -1.164}}, {"method": "r²SCAN", "program": "our DFT code", "values": {"formation energy": -1.399, "cohesive energy": 2.97}, "vCPU_hours": 0.078, "longest_run": "Our DFT code, r²SCAN single point with band energies (8 atoms, 36 k-points, bands at 107 k-points): 16 s on 4 vCPUs (Intel Xeon)"}, {"method": "r²SCAN", "program": "VASP 6.6.1", "values": {"formation energy": -1.392, "cohesive energy": 2.95}}, {"method": "r²SCAN", "program": "ABINIT 10.8.3", "values": {"formation energy": -1.391}}, {"method": "r²SCAN+D3", "program": "our DFT code", "values": {"formation energy": -1.452}, "vCPU_hours": 0.066, "longest_run": "Our DFT code, r²SCAN+D3 single point with band energies (8 atoms, 40 k-points, bands at 118 k-points): 11 s on 4 vCPUs (Intel Xeon)"}, {"method": "r²SCAN+D4", "program": "our DFT code", "values": {"formation energy": -1.449}, "vCPU_hours": 0.067, "longest_run": "Our DFT code, r²SCAN+D4 relaxation (8 atoms, 36 k-points, 7 steps): 12 s on 4 vCPUs (Intel Xeon)"}, {"method": "r²SCAN+rVV10", "program": "our DFT code", "values": {"formation energy": -1.461, "cohesive energy": 3.11}, "vCPU_hours": 0.1, "longest_run": "Our DFT code, r²SCAN+rVV10 relaxation (8 atoms, 36 k-points, 7 steps): 14 s on 4 vCPUs (AMD EPYC)"}, {"method": "SCAN", "program": "VASP 6.6.1", "values": {"formation energy": -1.384}}], "hybrid functionals": [{"method": "B3LYP", "program": "our DFT code", "caution": "Some of these results are doubtful; see the notes after them.", "values": {"formation energy": -1.231}, "vCPU_hours": 0.55, "longest_run": "Our DFT code, B3LYP relaxation (8 atoms, 18 k-points, 18 steps): 62 s on 16 vCPUs (AMD EPYC)", "notes_on_the_results": {"notes": ["Its relaxation moved far from the starting structure, so its bonding may differ from the real crystal's."]}}, {"method": "HSE06", "program": "our DFT code", "values": {"formation energy": -1.248}, "vCPU_hours": 0.34, "longest_run": "Our DFT code, HSE06 relaxation (8 atoms, 18 k-points, 9 steps): 26 s on 16 vCPUs (Intel Xeon)"}, {"method": "HSE06", "program": "VASP 6.6.1", "values": {"formation energy": -1.243}}, {"method": "HSE06+D3", "program": "our DFT code", "values": {"formation energy": -1.338}, "vCPU_hours": 0.28, "longest_run": "Our DFT code, HSE06+D3 relaxation (8 atoms, 20 k-points, 6 steps): 26 s on 16 vCPUs (Intel Xeon)"}, {"method": "HSEsol", "program": "our DFT code", "values": {"formation energy": -1.272}, "vCPU_hours": 0.64, "longest_run": "Our DFT code, HSEsol relaxation (8 atoms, 18 k-points, 9 steps): 94 s on 16 vCPUs (AMD EPYC)"}, {"method": "PBE0", "program": "our DFT code", "values": {"formation energy": -1.26}, "vCPU_hours": 0.44, "longest_run": "Our DFT code, PBE0 relaxation (8 atoms, 18 k-points, 8 steps): 47 s on 16 vCPUs (AMD EPYC)"}, {"method": "r²SCAN0", "program": "our DFT code", "values": {"formation energy": -1.428}, "vCPU_hours": 0.25, "longest_run": "Our DFT code, r²SCAN0 relaxation (8 atoms, 18 k-points, 6 steps): 21 s on 16 vCPUs (Intel Xeon)"}, {"method": "r²SCANh", "program": "our DFT code", "values": {"formation energy": -1.41}, "vCPU_hours": 0.22, "longest_run": "Our DFT code, r²SCANh relaxation (8 atoms, 18 k-points, 4 steps): 16 s on 16 vCPUs (Intel Xeon)"}], "the RPA": [{"method": "RPA", "program": "VASP 6.6.1", "structure_from": "r²SCAN+rVV10", "uncertainty_of_the_calculation": {"formation energy": 0.03, "cohesive energy": 0.05}, "notes": ["The RPA's orbitals, r²SCAN's and not PBEsol's, were chosen here partly because they matched measured energies and volumes slightly better, in tests that may have included this crystal."], "values": {"formation energy": -1.33, "cohesive energy": 2.82}}], "quantum Monte Carlo and coupled clusters": [{"method": "AFQMC", "program": "Our DFT code; VASP 6.6.1", "structure_from": "r²SCAN+rVV10", "uncertainty_of_the_calculation": {"cohesive energy": 0.11}, "notes": ["Our DFT code calculated the energy by auxiliary-field quantum Monte Carlo (AFQMC) for the structure that r²SCAN+rVV10 relaxed, in a supercell of 8 atoms at one k-point, with a basis made from PBEsol's orbitals. VASP carried it to the infinite crystal by the random-phase approximation (RPA) on Hartree–Fock orbitals."], "values": {"cohesive energy": 3.05}}, {"method": "diffusion Monte Carlo", "program": "QMCPACK 4.4.0; Quantum ESPRESSO 7.5", "structure_from": "r²SCAN+rVV10", "uncertainty_of_the_calculation": {"cohesive energy": 0.08}, "notes": ["In our tests, compounds of Ga, Ge, In, Sn, Pb and Bi, whose pseudopotentials have the outer d shell in the core, were bound from 0.5 eV too strongly to 1.2 too weakly for each such atom, so the cohesive energy of InCl₃ may be off by up to 0.30 eV per atom, beyond its error.", "Spin–orbit coupling, which is left out, lowers the free atoms by about 0.08 eV per atom, by measured or calculated levels, so the cohesive energy of InCl₃ is too high by up to about that much, here and in a functional alike."], "values": {"cohesive energy": 3.04}}]}, "without_a_value": [{"methods": ["AM05 in VASP"], "why": "It gave no result. The electrons did not reach self-consistency."}, {"methods": ["r²SCAN-L in VASP"], "why": "Our set-up doesn't run it."}, {"methods": ["OFR2 in VASP"], "why": "Our set-up doesn't run it."}], "notes_on_the_results": {"notes_on_several_methods": [{"methods": ["BLYP", "revPBE", "RPBE", "revTPSS", "B3LYP"], "note": "Its layers, chains or molecules are all but unbound in this functional, so its volume probably depends on where the relaxation stopped."}]}}